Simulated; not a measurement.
{"formula": "Ba4Sr3Ca2", "space_group": "C2/m", "property": "Bader charges", "method": {"name": "r²SCAN, with Bader's analysis of the density", "program": "our DFT code", "known_error": "In our tests on over 100 crystals, our DFT code's and VASP's mean charges of an element differed by 0.01 e in the median, and by about 0.3 e at most, in perchlorates, where our DFT code's match a calculation with all the electrons."}, "notes": ["Sites are numbered by element in the order of the structure's list, and are given only where an element's atoms differ by 0.05 e or more.", "A Bader charge is not an oxidation state: in a salt it's usually smaller, and in an alloy it also counts how the atoms share the space.", "Our own script averages the atoms' charges, and gives any maximum of the density on a bond between two like atoms of a non-metal or metalloid to those atoms."], "caution": "Some of these results are doubtful; see the notes after them.", "structure": {"cell": {"a": 22.549, "b": 4.39, "c": 10.813, "beta": 103.86}, "sites": [["Ba", "4i", 0.2581, 0, 0.3224], ["Ba", "4i", 0.4102, 0, 0.6637], ["Sr", "2a", 0, 0, 0], ["Sr", "4i", 0.0761, 0, 0.6773], ["Ca", "4i", 0.3326, 0, 0.0038]], "relaxed_in": "r²SCAN", "starting_structure": "a calculated one from the Alexandria database"}, "values": {"mean_charges_e": null}, "ground_state": {"method": "r²SCAN", "program": "our DFT code", "energy_above_hull_meV_per_atom": 12, "magnetic_order": "ferrimagnetic", "kind_of_order_is_decided_in_this_method": false}, "notes_on_the_results": {"notes": ["A run for this analysis departs from the ground state's: a moment differs by 0.87 μB. So one of the two isn't converged, or they are in different states. For that reason its figures, which follow, don't count as the crystal's values.", "Bader charges, in e, as each element's mean: Ba +0.27, Sr +0.07 and Ca −0.45.", "The density has maxima away from the nuclei, whose 0.37 electrons per formula unit belong to no atom.", "Where an element's atoms differ, their charges by site are: Sr1 +0.32 and Sr2 −0.06.", "The atoms' regions have mean volumes, in Å³, of: Ba 55.0, Sr 55.1 and Ca 63.1.", "The remaining notes are on the crystal's structure and ground state.", "The crystal's relaxation moved far from the starting structure.", "The magnetic order is undecided, since a rougher run with opposed spins, which are slight within the atomic spheres, ended near or below parallel spins and wasn't followed up. DFT often gives a metal weak moments that the real one lacks, so this one's may not be real."]}, "run_times": {"this_property": ["Our DFT code, r²SCAN single point with Bader charges, 2 runs (9 atoms, 192 k-points, spin-polarised): 4.0 to 5.3 min each on 16 vCPUs (AMD EPYC)."]}}